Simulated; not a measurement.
{"title": "On InF₃(01-12), one In atom takes 1 acac in exchange for the surface's halide", "sort": "ligand exchange", "process": "A model of a step in thermal atomic layer etching. Materials and reagents are varied systematically, so this pair needn't be a known or workable etch.", "surface": "InF₃(01-12). The reacting atom is one of the top In atoms, chosen for its low coordination. It starts with 6 F as neighbours, of which no F is terminal.", "notation": "Each energy is that of its equation's right side less the left, so it's negative where energy is released. What isn't in square brackets is a gas. acac is acetylacetonate.", "series": [{"series": "On fluorides and fluorinated surfaces, a metal atom takes 1 acac in exchange for the surface's halide", "what_changes": "the surface", "here": "InF₃(01-12)"}, {"series": "On InF₃(01-12), one In atom takes 1 of an anionic ligand in exchange for the surface's halide", "what_changes": "the ligand", "here": "acac"}, {"series": "On InF₃(01-12), one In atom takes one acac after another", "what_changes": "their number", "here": 1}], "method": {"slab": "The slab was cut from the crystal, at r²SCAN+rVV10's lattice, as a stoichiometric and nonpolar one whose ending the learned potential PET-MAD chose. Both its sides were relaxed in r²SCAN+rVV10 before its lowest atoms were held. As it relaxed, the face rebuilt itself, so that its top octahedra share edges in pairs, and none has a terminal F. For this record DFT relaxed all but the 24 held atoms of the slab's 96 (In₂₄F₇₂), in a periodic cell of 11.46 by 11.74 Å at 61° (1.17 nm²) that is 30 Å high.", "dft": "Plane-wave PAW DFT in our DFT code, with a cutoff of 570 eV (around which the plane waves fade out), the Γ point alone, Gaussian smearing of 0.02 eV and a dipole correction. Each gas is one molecule in a box, at the same cutoff. Structures were converged on r²SCAN+rVV10's own forces, to 0.03 eV/Å unless a doubt says otherwise, by our optimiser, in which a learned potential only chooses the next point. Each energy is then a single point with a search for lower electronic states, magnetic ones included. The values in HSE06-D3(BJ), rev-vdW-DF2, RPBE and ωB97M-V are such single points on r²SCAN+rVV10's structures, and not those methods' own minima or saddles. RPBE has no dispersion term, so can put a state that dispersion binds, as it does a large adsorbed molecule, far too high.", "search": "Each changed surface was searched with the potential PET-MAD-S 1.6, learned from r²SCAN without spin, with D3(BJ) added, in 144 to 480 relaxations from random starts, short hot dynamics, ligands placed anew and hops of anions. Only forms in which every ligand is whole and bonded to the reacting atom, and no other metal atom has moved by over 1.6 Å, were counted. Those counts include a deeper search, from new starts and with more moves of anions, for the surface without its In atom and 3 F. The vacancy was also searched without the limit on moves, which found nothing over 0.1 eV below the given form. More starts were then made from these states' forms and their relatives' (with other ligands, or more or fewer, on this slab or a like one), and most were first relaxed and ranked with a second learned potential. Such a start led DFT to the given form of [the surface without its In atom and 3 F]. This record's counts and times leave out that ranking, and the starts that weren't kept. Molecules' shapes and spins were searched with the learned potential OrbMol-v2. DFT relaxed the lowest one or few of each, and its own lowest is given. A lower form may exist.", "crystal": "The bulk crystal is InF₃ in the space group R-3c, relaxed in r²SCAN+rVV10, with a 5×5×5 mesh of k-points."}, "known_errors": ["This sort missed our check against the temperatures at which chlorosilanes and TiCl₄ begin to etch fluoride powders, which tests only an order. Over 17 cases, the energy of an atom's whole removal from one flat face in r²SCAN+rVV10 put 28 of 38 like pairs (74%) in the measured order, where the mark was 75% and chance gives 50%. Those cases rest on seven slabs, and no other ligand or sort of surface was tested.", "A search with twice the effort and another seed led DFT to a form of one of the changed surfaces over 0.1 eV lower in 11 of 46 repeated cases (by up to 1.33 eV). Those repeats were made without any deeper search. On halides, slabs with 1.5 to 2.1 times the atoms changed 12 cases' energies by 0.076 eV on average (2.1% of their mean size), and by at most 0.22. VASP, on the same structures and where it found the same total moments, changed 26 cases' energies by 0.035 eV on average (1.3% of their mean size), and by at most 0.18. A finer k-mesh changed 24 cases' energies by 0.007 eV on average (0.2% of their mean size), and by at most 0.08.", "With two or more ligands on the atom, one search alone can miss a far lower form. ", "Molecules and crystals passed our check of the changes between like cases, against measured or tabulated enthalpies, which include the vibrations that these energies lack. r²SCAN+rVV10's mean errors, with their shares of the enthalpies' mean size, were 0.17 eV (5%) for 19 sublimations of halides, 0.10 eV (9%) for 13 gaseous dimers and adducts, 0.31 eV (33%) for 9 gas reactions that each exchange two to four F for Cl (half of it from InF₃ alone) and 0.33 eV (35%) for 4 reactions that form gaseous acetylacetonates. In the first two groups its values mostly lie above the enthalpies. On r²SCAN+rVV10's structures the four shares were 4, 8, 50 and 52% in HSE06-D3(BJ); 11, 10, 39 and 46% in rev-vdW-DF2; 43, 42, 41 and 53% in RPBE; 4, 5, 35 and 24% in ωB97M-V.", "Energies are electronic ones, extrapolated to no smearing, with no zero-point, thermal or entropy terms and no spin–orbit coupling. They hold for this slab and coverage, and the slab's size wasn't varied for this case.", "These are differences between minima. No barrier was calculated, nor any decomposition of the ligands, and each gas is the one written molecule, though some would condense or form larger ones."], "values": [{"quantity": "energy to take up the last ligand from its acid", "definition": "[the starting surface] + Hacac → [the surface with 1 acac on its In atom and 1 F fewer] + HF", "eV": {"r²SCAN+rVV10": -0.41, "HSE06-D3(BJ)": -0.41, "rev-vdW-DF2": -0.32, "RPBE": 0.37, "ωB97M-V": -0.48}, "agreement": "The 4 methods with dispersion agree on the sign, and span 0.16 eV, or 39% of r²SCAN+rVV10's value. RPBE, without dispersion, has the opposite sign to r²SCAN+rVV10."}, {"quantity": "energy for the atom to leave with its ligands", "definition": "[the surface with 1 acac on its In atom and 1 F fewer] → [the surface without its In atom and 3 F] + InF₂(acac)", "eV": {"r²SCAN+rVV10": 4.32, "HSE06-D3(BJ)": 3.87, "rev-vdW-DF2": 3.37, "RPBE": 1.5, "ωB97M-V": 4.16}, "agreement": "The 4 methods with dispersion agree on the sign, and span 0.95 eV, or 22% of r²SCAN+rVV10's value. RPBE, without dispersion, has the same sign as r²SCAN+rVV10."}, {"quantity": "energy for the atom to leave as its plain halide", "definition": "[the starting surface] → [the surface without its In atom and 3 F] + InF₃", "eV": {"r²SCAN+rVV10": 4.86, "HSE06-D3(BJ)": 4.41, "rev-vdW-DF2": 3.85, "RPBE": 2.49, "ωB97M-V": 4.68}, "agreement": "The 4 methods with dispersion agree on the sign, and span 1.01 eV, or 21% of r²SCAN+rVV10's value. RPBE, without dispersion, has the same sign as r²SCAN+rVV10."}, {"quantity": "energy of the whole removal from this site", "definition": "[the starting surface] + Hacac → [the surface without its In atom and 3 F] + InF₂(acac) + HF", "eV": {"r²SCAN+rVV10": 3.9, "HSE06-D3(BJ)": 3.46, "rev-vdW-DF2": 3.06, "RPBE": 1.87, "ωB97M-V": 3.68}, "agreement": "The 4 methods with dispersion agree on the sign, and span 0.84 eV, or 22% of r²SCAN+rVV10's value. RPBE, without dispersion, has the same sign as r²SCAN+rVV10."}, {"quantity": "energy of the whole removal from the bulk crystal", "definition": "[one In atom's share of the bulk crystal] + Hacac → InF₂(acac) + HF", "eV": {"r²SCAN+rVV10": 2.72, "HSE06-D3(BJ)": 2.38, "rev-vdW-DF2": 2.15, "RPBE": 1.32, "ωB97M-V": 2.51}, "agreement": "The 4 methods with dispersion agree on the sign, and span 0.57 eV, or 21% of r²SCAN+rVV10's value. RPBE, without dispersion, has the same sign as r²SCAN+rVV10."}, {"quantity": "energy to take up the last ligand from another reagent", "definition": "[the starting surface] + Sn(acac)₂ → [the surface with 1 acac on its In atom and 1 F fewer] + SnF(acac)", "eV": {"r²SCAN+rVV10": -0.64, "HSE06-D3(BJ)": -0.64, "rev-vdW-DF2": -0.58, "RPBE": -0.2, "ωB97M-V": -0.63}, "agreement": "The 4 methods with dispersion agree on the sign, and span 0.06 eV, or 9% of r²SCAN+rVV10's value. RPBE, without dispersion, has the same sign as r²SCAN+rVV10."}, {"quantity": "energy of the whole removal from this site by that reagent", "definition": "[the starting surface] + Sn(acac)₂ → [the surface without its In atom and 3 F] + InF₂(acac) + SnF(acac)", "eV": {"r²SCAN+rVV10": 3.68, "HSE06-D3(BJ)": 3.23, "rev-vdW-DF2": 2.79, "RPBE": 1.3, "ωB97M-V": 3.53}, "agreement": "The 4 methods with dispersion agree on the sign, and span 0.89 eV, or 24% of r²SCAN+rVV10's value. RPBE, without dispersion, has the same sign as r²SCAN+rVV10."}], "states": {"about": "All of these are r²SCAN+rVV10's, unless a key names another method. An atom's number is its place in the cell, and a bonded neighbour is any atom within about 1.3 times the sum of the covalent radii. A slab's gap and edges are those of the whole thin slab at its k-points, surface states and underside included, so they aren't the material's own. Where a molecule has no bound empty level, its LUMO is a state of its box. The dipole is the whole cell's, and is positive where its positive end is on top. Numbers differ from state to state. Positions are those of the reacting atom, its ligands and their bonded neighbours, or of the atoms around a vacancy, with the vacuum along +z.", "each": [{"state": "the starting surface", "formula": "In₂₄F₇₂", "bonded_neighbours_Å": {"In22": "F41 2.08, F42 2.08, F74 2.09, F86 2.09, F88 2.10, F91 2.13"}, "bonds_that_tie_it_to_the_surface_Å": {"In22": [2.08, 2.08, 2.09, 2.09, 2.1, 2.13]}, "bader_charges_e": {"In22": 2.23}, "gap_eV": {"r²SCAN+rVV10": 4.75, "HSE06-D3(BJ)": 6.19}, "band_edges_from_the_vacuum_eV": {"r²SCAN+rVV10": {"highest_filled": -9.62, "lowest_empty": -4.87}, "HSE06-D3(BJ)": {"highest_filled": -10.73, "lowest_empty": -4.55}}, "dipole_e_Å": -0.01, "positions_Å": "In22 2.01 -0.08 14.93; F41 0.46 1.10 15.64; F42 1.37 0.62 13.08; F74 3.32 1.38 15.64; F86 3.42 -1.03 13.72; F88 0.45 -1.48 14.90; F91 3.22 -1.28 16.20"}, {"state": "the surface with 1 acac on its In atom and 1 F fewer", "formula": "In₂₄C₅H₇O₂F₇₁", "other_starts_relaxed_by_dft_lie_higher_by_eV": [0.0, 0.12, 0.3], "bonded_neighbours_Å": {"In22": "F42 2.05, F90 2.07, F41 2.08, F87 2.11, F74 2.12, O96 2.12"}, "bonds_that_tie_it_to_the_surface_Å": {"In22": [2.05, 2.07, 2.08, 2.11, 2.12]}, "ligands'_bonds_to_metal_atoms_Å": ["acac: O96–In22 2.12, O96–In24 2.53, O102–In24 2.12"], "rise_from_its_starting_place_Å": -0.03, "bader_charges_e": {"In22": 2.21, "O96": -1.24, "O102": -1.22, "sum over the ligands": -0.61}, "gap_eV": {"r²SCAN+rVV10": 2.39, "HSE06-D3(BJ)": 3.2}, "band_edges_from_the_vacuum_eV": {"r²SCAN+rVV10": {"highest_filled": -6.2, "lowest_empty": -3.81}, "HSE06-D3(BJ)": {"highest_filled": -6.68, "lowest_empty": -3.48}}, "dipole_e_Å": 0.65, "positions_Å": "In22 1.92 -0.05 14.90; In24 4.45 -2.54 15.08; F41 0.33 1.06 15.66; F42 1.42 0.66 13.04; F74 3.27 1.41 15.62; F87 0.38 -1.49 14.70; F90 3.58 -0.94 14.04; O96 2.76 -1.25 16.44; C97 2.32 -1.69 17.57; C98 0.89 -1.46 17.91; C99 3.16 -2.39 18.43; C100 4.50 -2.69 18.18; C101 5.33 -3.33 19.24; O102 5.12 -2.45 17.09; H103 0.54 -0.50 17.55; H104 0.71 -1.54 18.98; H105 0.31 -2.24 17.41; H106 2.74 -2.70 19.38; H107 5.67 -4.31 18.88; H108 4.80 -3.45 20.18; H109 6.23 -2.73 19.41"}, {"state": "Hacac", "formula": "C₅H₈O₂", "bonded_neighbours_Å": {"H1": "O8 1.03"}, "bader_charges_e": {"H1": 0.65, "O8": -1.2}}, {"state": "HF", "formula": "HF", "bonded_neighbours_Å": {"H1": "F2 0.92"}, "bader_charges_e": {"H1": 0.72, "F2": -0.72}}, {"state": "the surface without its In atom and 3 F", "formula": "In₂₃F₆₉", "other_starts_relaxed_by_dft_lie_higher_by_eV": [0.22, 0.49, 0.71, 0.75], "bonded_neighbours_Å": {"F41": "In21 2.05, In8 2.10", "In21": "F40 1.93, F34 2.05, F41 2.05, F81 2.09, F69 2.09", "F40": "In21 1.93", "F84": "In9 2.07, In23 2.17", "F72": "In20 2.10, In17 2.14", "In23": "F59 2.07, F75 2.09, F68 2.10, F87 2.10, F74 2.15, F84 2.17", "F87": "In23 2.10, In9 2.14", "In9": "F84 2.07, F77 2.09, F82 2.10, F88 2.10, F43 2.10, F87 2.14"}, "gap_eV": {"r²SCAN+rVV10": 3.93, "HSE06-D3(BJ)": 5.39}, "dipole_e_Å": -0.36, "positions_Å": "In9 -5.19 -0.58 14.92; In21 -0.12 1.24 14.42; In23 -7.16 -3.26 14.96; F40 -0.06 1.31 16.34; F41 1.30 0.51 13.12; F72 3.00 3.24 15.85; F84 -6.94 -1.30 14.07; F87 -6.02 -2.05 16.24"}, {"state": "InF₂(acac)", "formula": "InC₅H₇O₂F₂", "bonded_neighbours_Å": {"In1": "F3 1.94, F2 1.94, O10 2.09, O4 2.09"}, "bader_charges_e": {"In1": 2.05, "F2": -0.72, "F3": -0.72, "O4": -1.22, "O10": -1.22}, "homo_lumo_gap_eV": {"r²SCAN+rVV10": 3.87, "HSE06-D3(BJ)": 4.7}, "positions_Å": "In1 7.32 9.63 8.14; F2 6.75 9.37 9.97; F3 5.99 9.95 6.76; O4 8.86 11.04 8.03; C5 10.07 10.76 7.73; C6 10.99 11.95 7.74; C7 10.58 9.50 7.40; C8 9.89 8.29 7.33; C9 10.62 7.04 6.95; O10 8.64 8.11 7.56; H11 10.61 12.69 7.03; H12 10.96 12.41 8.73; H13 12.01 11.69 7.49; H14 11.64 9.46 7.17; H15 10.51 6.31 7.75; H16 10.15 6.61 6.06; H17 11.68 7.22 6.75"}, {"state": "InF₃", "formula": "InF₃", "bonded_neighbours_Å": {"In1": "F4 1.92, F3 1.92, F2 1.92"}, "bader_charges_e": {"In1": 2.05, "F4": -0.68}}, {"state": "Sn(acac)₂", "formula": "SnC₁₀H₁₄O₄", "bonded_neighbours_Å": {"Sn1": "O8 2.15, O22 2.15, O2 2.26, O16 2.26"}, "bader_charges_e": {"Sn1": 1.45, "O22": -1.25}}, {"state": "SnF(acac)", "formula": "SnC₅H₇O₂F", "bonded_neighbours_Å": {"Sn1": "F2 1.96, O9 2.13, O3 2.13"}, "bader_charges_e": {"Sn1": 1.44, "F2": -0.76, "O9": -1.25}}]}, "run_times": ["r²SCAN+rVV10 relaxation in our DFT code, with the learned potential PET-MAD choosing the steps, 15 runs (92 to 109 atoms): 27 to 333 s each on 16 vCPUs (AMD EPYC, AMD EPYC 9755, Intel Xeon).", "r²SCAN+rVV10 single point in our DFT code, with a search for lower electronic states, 15 runs (92 to 109 atoms): 34 to 104 s each on 16 vCPUs (AMD EPYC, AMD EPYC 9755).", "search for low forms with the learned potential PET-MAD and D3(BJ), 5 runs (92 to 109 atoms): 1,902 to 2,732 s each on 16 vCPUs (AMD EPYC).", "search for low forms with the learned potential PET-MAD and D3(BJ) (96 atoms): 1,426 s on 32 vCPUs (AMD EPYC).", "rev-vdW-DF2 single point in our DFT code, with a search for lower electronic states, 4 runs (92 to 109 atoms): 29 to 76 s each on 16 vCPUs (AMD EPYC, AMD EPYC 9755).", "RPBE single point in our DFT code, with a search for lower electronic states, 4 runs (92 to 109 atoms): 19 to 68 s each on 16 vCPUs (AMD EPYC, AMD EPYC 9755, Intel Xeon).", "HSE06-D3(BJ) single point in our DFT code, with a search for lower electronic states, 3 runs (92 to 109 atoms): 14 to 15 s each on one H200.", "ωB97M-V single point in our DFT code, with a search for lower electronic states, 3 runs (92 to 109 atoms): 20 to 52 s each on one H200.", "search for a molecule's low forms with the learned potential OrbMol-v2, 6 runs (2 to 29 atoms): 16 to 932 s each on 8 vCPUs (AMD EPYC).", "r²SCAN+rVV10 relaxation of a molecule in our DFT code, with the learned potential OrbMol-v2 choosing the steps, 6 runs (2 to 29 atoms): 12 to 823 s each on 16 vCPUs (AMD EPYC).", "r²SCAN+rVV10 single point of a molecule in our DFT code, with a search for lower electronic states, 4 runs (2 to 16 atoms): 32 to 53 s each on 8 vCPUs (AMD EPYC).", "rev-vdW-DF2 single point of a molecule in our DFT code, with a search for lower electronic states, 4 runs (2 to 16 atoms): 18 to 34 s each on 8 vCPUs (AMD EPYC).", "RPBE single point of a molecule in our DFT code, with a search for lower electronic states, 4 runs (2 to 16 atoms): 9 to 20 s each on 8 vCPUs (AMD EPYC).", "HSE06-D3(BJ) single point of a molecule in our DFT code, with a search for lower electronic states, 3 runs (15 to 29 atoms): 13 to 19 s each on one H200.", "ωB97M-V single point of a molecule in our DFT code, with a search for lower electronic states, 3 runs (15 to 29 atoms): 21 to 29 s each on one H200.", "HSE06-D3(BJ) single point of a molecule in our DFT code, with a search for lower electronic states, 2 runs (2 to 4 atoms): 19 to 23 s each on 8 vCPUs (AMD EPYC).", "ωB97M-V single point of a molecule in our DFT code, with a search for lower electronic states, 2 runs (2 to 4 atoms): 58 to 66 s each on 8 vCPUs (AMD EPYC).", "HSE06-D3(BJ) single point in our DFT code, with a search for lower electronic states (92 atoms): 12 s on one H100.", "ωB97M-V single point in our DFT code, with a search for lower electronic states (92 atoms): 25 s on one H100.", "r²SCAN+rVV10 single point of a molecule in our DFT code, with a search for lower electronic states, 2 runs (17 to 29 atoms): 47 to 50 s each on 16 vCPUs (AMD EPYC).", "rev-vdW-DF2 single point of a molecule in our DFT code, with a search for lower electronic states, 2 runs (17 to 29 atoms): 32 to 43 s each on 16 vCPUs (AMD EPYC).", "RPBE single point of a molecule in our DFT code, with a search for lower electronic states, 2 runs (17 to 29 atoms): 17 to 23 s each on 16 vCPUs (AMD EPYC).", "HSE06-D3(BJ) single point of a molecule in our DFT code, with a search for lower electronic states (17 atoms): 11 s on one H100.", "ωB97M-V single point of a molecule in our DFT code, with a search for lower electronic states (17 atoms): 20 s on one H100.", "r²SCAN+rVV10 single point of the bulk crystal in our DFT code, with a search for lower electronic states (8 atoms): 4 s on 16 vCPUs (AMD EPYC).", "rev-vdW-DF2 single point of the bulk crystal in our DFT code, with a search for lower electronic states (8 atoms): 5 s on 16 vCPUs (AMD EPYC).", "RPBE single point of the bulk crystal in our DFT code, with a search for lower electronic states (8 atoms): 4 s on 16 vCPUs (AMD EPYC).", "HSE06-D3(BJ) single point of the bulk crystal in our DFT code, with a search for lower electronic states (8 atoms): 83 s on 16 vCPUs (AMD EPYC).", "ωB97M-V single point of the bulk crystal in our DFT code, with a search for lower electronic states (8 atoms): 22 s on one H200."]}